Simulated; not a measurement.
{"formula": "Ni7Ga2Ge2", "space_group": "P-6m2", "property": "electric field gradients and quadrupole couplings", "method": {"name": "r²SCAN", "program": "our DFT code", "known_error": "In our tests on 74 crystals, 83 quadrupole couplings of various elements lay typically 10% from the measured ones, and within 25% four times in five, though small ones can be far off."}, "notes": ["The gradients are for atoms at rest. Vzz is the tensor's principal value of largest size. A coupling is the size of eQVzz/h, for the isotope's tabulated quadrupole moment Q (Stone, IAEA, INDC(NDS)-0833, 2021). A site's number counts its element's sites in the structure's order.", "The gradient at Ni1, Ni2, Ni3 and Ni4 is less sure than the known error says. In our repeats of gradients over 0.3 × 10²¹ V/m² that passed our other checks, our DFT code's and VASP's sizes differed by over a quarter at 17 of 48 sites of Ni and 12 of 44 of Ir, against 4% of all others."], "caution": "Some of these results are doubtful; see the notes after them.", "values": {"sites": {"Ni1": {"Vzz_1e21_V_per_m2": 3.7, "asymmetry": 0.0, "isotope": "61Ni", "quadrupole_coupling_size_MHz": 14.5, "highest_NQR_line_MHz": 7.25}, "Ni2": {"Vzz_1e21_V_per_m2": -0.7, "asymmetry": 0.0, "isotope": "61Ni", "quadrupole_coupling_size_MHz": 2.72, "highest_NQR_line_MHz": 1.36}, "Ni3": {"Vzz_1e21_V_per_m2": -3.19, "asymmetry": 0.0, "isotope": "61Ni", "quadrupole_coupling_size_MHz": 12.5, "highest_NQR_line_MHz": 6.25}, "Ni4": {"Vzz_1e21_V_per_m2": 0.41, "asymmetry": 0.0, "isotope": "61Ni", "quadrupole_coupling_size_MHz": 1.6, "highest_NQR_line_MHz": 0.802}, "Ga1": {"Vzz_1e21_V_per_m2": 6.62, "asymmetry": 0.0, "Vzz_axis": "along c (towards a neighbouring Ni)", "isotope": "69Ga", "quadrupole_coupling_size_MHz": 27.4, "highest_NQR_line_MHz": 13.7}, "Ga2": {"Vzz_1e21_V_per_m2": -3.61, "asymmetry": 0.0, "Vzz_axis": "along c (towards a neighbouring Ni)", "isotope": "69Ga", "quadrupole_coupling_size_MHz": 14.9, "highest_NQR_line_MHz": 7.47}, "Ge": {"Vzz_1e21_V_per_m2": 14.1, "asymmetry": 0.0, "isotope": "73Ge", "quadrupole_coupling_size_MHz": 66.9, "highest_NQR_line_MHz": 11.2}}}, "structure": {"cell": {"a": 3.945, "c": 9.868}, "sites": [["Ni", "1a", 0, 0, 0], ["Ni", "2h", "1/3", "2/3", 0.1256], ["Ni", "2h", "1/3", "2/3", 0.3757], ["Ni", "2i", "2/3", "1/3", 0.2528], ["Ga", "1e", "2/3", "1/3", 0], ["Ga", "1f", "2/3", "1/3", 0.5], ["Ge", "2g", 0, 0, 0.259]], "relaxed_in": "r²SCAN", "starting_structure": "a calculated one from the Materials Project"}, "ground_state": {"method": "r²SCAN", "program": "our DFT code", "energy_above_hull_meV_per_atom": 50, "magnetic_order": "none"}, "notes_on_the_results": {"notes": ["By Löwdin's projections, Ga1's p orbital along the axis of Vzz holds 0.83 electrons, and the two across it 0.94 each on average; Ga2's p orbital along the axis of Vzz holds 0.83 electrons, and the two across it 0.76 each on average. These counts move charge from anions to cations, so they compare only between sites with like neighbours, and to about 0.03 electron. In our tests an imbalance of under 0.2 electron followed the gradient poorly.", "At Ni1, Ni2, Ni3, Ni4 and Ge, a coarser mesh of k-points may change the gradient by up to a quarter, or by 0.04 × 10²¹ V/m² where it is small."]}, "run_times": {"this_property": ["Our DFT code, r²SCAN single point with electric field gradients, 2 runs (11 atoms): 38 s (1,792 k-points) and 49 s (845 k-points) on 4 vCPUs.", "Our DFT code, r²SCAN single point (11 atoms, 845 k-points): 60 s on 4 vCPUs (Intel Xeon).", "Together these used 9.8 vCPU-minutes."]}}